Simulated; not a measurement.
{"formula": "Ag(C2H6N2S)(CN)", "space_group": "P-1", "property": "orbital make-up of the electronic states", "method": {"name": "r²SCAN+rVV10, with Löwdin's projections of the states", "program": "our DFT code", "known_error": "In our tests on 61 crystals, our DFT code and VASP agreed within 0.05 eV on a centre and 1 point on a share nine times in ten, but another choice of orbitals often changes a share by 10 to 60% of itself, and typically moves a centre by 0.1 eV, or by 0.3 for an early metal's d and 0.7 for a metal's p."}, "notes": ["Our DFT code projects the states on free atoms' orbitals, made orthogonal by Löwdin's method, and our own script averages over energy, so counts and shares are approximate.", "A shell's centre is the mean energy of the middle 80% of its filled states, over all its element's atoms, and its marks are the means around their 10% and 90% points. Its count includes its share of the bonds, so a formally empty shell has one too.", "Energies are from the valence-band top, and states are counted down to −12 eV. A shell may have gaps between its marks, so its centre is a mean and needn't be a level. Weight in a distant band can pull a mark far out, and the centre too.", "The shares of the highest filled and the lowest empty state are means over any states that are degenerate with them. Those within 0.3 eV can differ, since a flatter band nearby can outweigh that state.", "The rest of the states lies in shells that aren't named, such as most elements' outer s, or in no orbital, as between the atoms. Most metals' empty p shells aren't projected on, so their neighbours' counts and shares take in part of that weight.", "The remaining notes are on the crystal's structure and ground state.", "r²SCAN+rVV10 puts Cu's and Ag's filled d levels too high, so such a compound's gap is typically 0.6 to 1.1 eV too narrow, and can close."], "caution": "Some of these results are doubtful; see the notes after them.", "values": {"filled_shells": {"Ag 4d": {"electrons_per_atom": 9.8, "centre_eV": -3.05, "lower_mark_eV": -4.8, "upper_mark_eV": -1.3}, "C 2p": {"electrons_per_atom": 2.5, "centre_eV": -5.45, "lower_mark_eV": -8.4, "upper_mark_eV": -2.8}, "N 2p": {"electrons_per_atom": 3.7, "centre_eV": -5.24, "lower_mark_eV": -10.1, "upper_mark_eV": -1.7}, "H 1s": {"electrons_per_atom": 0.6, "centre_eV": -6.97, "lower_mark_eV": -10.6, "upper_mark_eV": -4.0}, "S 3p": {"electrons_per_atom": 4.5, "centre_eV": -2.59, "lower_mark_eV": -6.1, "upper_mark_eV": -0.4}}, "shares_within_0.3_eV_of_the_valence_band_top_percent": {"S 3p": 57, "Ag 4d": 24, "N 2p": 12, "C 2p": 2, "H 1s": 1, "the rest": 4}, "shares_within_0.3_eV_of_the_conduction_band_bottom_percent": {"C 2p": 38, "N 2p": 28, "S 3p": 4, "H 1s": 3, "Ag 4d": 1, "the rest": 26}, "shares_of_the_highest_filled_state_percent": {"S 3p": 58, "Ag 4d": 25, "N 2p": 12, "C 2p": 2, "H 1s": 1, "the rest": 2}, "shares_of_the_lowest_empty_state_percent": {"C 2p": 32, "N 2p": 24, "S 3p": 7, "H 1s": 4, "Ag 4d": 1, "the rest": 31}}, "structure": {"cell": {"a": 3.979, "b": 9.26, "c": 9.59, "alpha": 115.69, "beta": 98.68, "gamma": 94.2}, "sites": [["Ag", "2i", 0.2078, 0.1416, 0.0207], ["C", "2i", 0.1232, 0.1192, 0.2231], ["C", "2i", 0.3102, 0.5852, 0.3804], ["C", "2i", 0.4184, 0.7202, 0.217], ["N", "2i", 0.0903, 0.1186, 0.3416], ["N", "2i", 0.2546, 0.6018, 0.2357], ["N", "2i", 0.3623, 0.1614, 0.6632], ["H", "2i", 0.1526, 0.473, 0.3578], ["H", "2i", 0.0964, 0.5115, 0.1385], ["H", "2i", 0.2401, 0.6876, 0.4776], ["H", "2i", 0.2428, 0.0701, 0.6786], ["H", "2i", 0.2993, 0.1577, 0.5541], ["H", "2i", 0.5798, 0.577, 0.4156], ["S", "2i", 0.3329, 0.7119, 0.0309]], "relaxed_in": "r²SCAN+rVV10", "starting_structure": "a measured one from the Crystallography Open Database"}, "ground_state": {"method": "r²SCAN+rVV10", "program": "our DFT code", "energy_above_hull_meV_per_atom": 170, "magnetic_order": "none"}, "notes_on_the_results": {"notes": ["What a shell has below the lowest energy that is counted, as in the 2s bands of N, O and F, is left out, so its count can be short. That limit may run through a band here, so the marks and centres of N 2p and H 1s may depend on it.", "The remaining notes are on the crystal's structure and ground state.", "Its volume ends 7% smaller than in the measured structure from which it began. The calculation leaves out thermal and zero-point expansion."]}, "run_times": {"this_property": ["Our DFT code, r²SCAN+rVV10 single point with density of states (28 atoms, 63 k-points, 686-point k-mesh for the density of states): 45 s on 16 vCPUs (AMD EPYC)."]}}